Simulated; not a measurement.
{"formula": "Lu2Zr2O7", "space_group": "C2/m", "property": "orbital make-up of the electronic states", "method": {"name": "r²SCAN, with Löwdin's projections of the states", "program": "our DFT code", "known_error": "In our tests on 61 crystals, our DFT code and VASP agreed within 0.05 eV on a centre and 1 point on a share nine times in ten, but another choice of orbitals often changes a share by 10 to 60% of itself, and typically moves a centre by 0.1 eV, or by 0.3 for an early metal's d and 0.7 for a metal's p."}, "notes": ["Our DFT code projects the states on free atoms' orbitals, made orthogonal by Löwdin's method, and our own script averages over energy, so counts and shares are approximate.", "A shell's centre is the mean energy of the middle 80% of its filled states, over all its element's atoms, and its marks are the means around their 10% and 90% points. Its count includes its share of the bonds, so a formally empty shell has one too.", "What a shell has below the lowest energy that is counted, as in the 2s bands of N, O and F, is left out, so its count can be short.", "Energies are from the valence-band top, and states are counted down to −12 eV. A shell may have gaps between its marks, so its centre is a mean and needn't be a level. Weight in a distant band can pull a mark far out, and the centre too.", "The shares of the highest filled and the lowest empty state are means over any states that are degenerate with them. Those within 0.3 eV can differ, since a flatter band nearby can outweigh that state.", "The d shell of Lu is wide enough to take in part of the neighbours' states, so its weight in the filled states can be too high.", "r²SCAN puts Lu's filled 4f levels too high, so their centre is too shallow, and their share of the highest filled states can be too high.", "These states are calculated without spin–orbit coupling, which would split Lu 4f.", "The remaining notes are on the crystal's structure and ground state.", "The gap in r²SCAN is typically 20 to 30% too narrow, by our tests."], "caution": "Some of these results are doubtful; see the notes after them.", "structure": {"cell": {"a": 6.856, "b": 9.274, "c": 5.538, "beta": 100}, "sites": [["Lu", "4g", 0, 0.3102, 0], ["Zr", "4i", 0.2572, 0, 0.3993], ["O", "2c", 0, 0, 0.5], ["O", "4i", 0.4422, 0, 0.7356], ["O", "8j", 0.2323, 0.1775, 0.1991]], "relaxed_in": "r²SCAN", "starting_structure": "a calculated one from the Alexandria database"}, "values": {"filled_shells": {"Lu 5d": {"electrons_per_atom": 1.2, "centre_eV": -2.27, "lower_mark_eV": -3.3, "upper_mark_eV": -0.8}, "Lu 4f": {"electrons_per_atom": 14.0, "centre_eV": -1.45, "lower_mark_eV": -1.9, "upper_mark_eV": -0.9}, "Zr 4d": {"electrons_per_atom": 1.8, "centre_eV": -2.52, "lower_mark_eV": -3.5, "upper_mark_eV": -1.0}, "O 2p": {"electrons_per_atom": 4.9, "centre_eV": -1.73, "lower_mark_eV": -3.2, "upper_mark_eV": -0.4}}, "shares_within_0.3_eV_of_the_valence_band_top_percent": {"O 2p": 79, "Lu 4f": 16, "Zr 4d": 1, "Lu 5d": 1, "the rest": 3}, "shares_within_0.3_eV_of_the_conduction_band_bottom_percent": {"Zr 4d": 11, "Lu 5d": 4, "O 2p": 3, "the rest": 81}, "shares_of_the_highest_filled_state_percent": {"O 2p": 81, "Lu 4f": 16, "Zr 4d": 1, "the rest": 2}, "shares_of_the_lowest_empty_state_percent": {"Zr 4d": 8, "Lu 5d": 4, "O 2p": 1, "the rest": 88}}, "ground_state": {"method": "r²SCAN", "program": "our DFT code", "energy_above_hull_meV_per_atom": 133, "magnetic_order": "none"}, "notes_on_the_results": {"notes": ["The rest of the states lies in shells that aren't named, such as most elements' outer s, or in no orbital, as between the atoms. At the conduction-band bottom it is so large that the named shells are a poor description. Most metals' empty p shells aren't projected on, so their neighbours' counts and shares take in part of that weight.", "The remaining notes are on the crystal's structure and ground state.", "Another structure of this formula, one built by analogy with a form of Gd₂Zr₂O₇, in space group Fd-3m, lies 26 meV per atom below the crystal."]}, "run_times": {"this_property": ["Our DFT code, r²SCAN single point with density of states (11 atoms, 5×5×5 k-mesh, 10×10×10 k-mesh for the density of states): 19 s on 16 vCPUs (AMD EPYC)."]}}